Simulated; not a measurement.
{"formula": "PtAl", "space_group": "P2_13", "property": "relaxed structure and ground state", "method": {"name": "PBE", "program": "dft", "in_general": "The crystal is relaxed with density functional theory in a plane-wave PAW code, using PBE, a GGA functional, with spin. DFT starts from a learned potential's guess (PET-MAD or PET-OMat) where that lies near the starting structure, and from the starting structure too where the guess goes far. A few collinear magnetic orders are tried wherever a moment survives, and the relaxation keeps the starting symmetry unless such an order lowers it. All this is at 0 K, for perfectly ordered crystals, without zero-point energy, spin–orbit coupling, a Hubbard U or long-range dispersion forces."}, "structure": {"cell": {"a": 4.916}, "sites": [["Pt", "4a", 0.0952, 0.0952, 0.0952], ["Al", "4a", 0.4059, 0.4059, 0.4059]], "relaxed_in": "PBE", "starting_structure": "a calculated one from the Materials Project", "before_relaxation": {"space_group": "P2_13", "cell": {"a": 4.879}, "sites": [["Pt", "4a", 0.0949, 0.0949, 0.0949], ["Al", "4a", 0.406, 0.406, 0.406]]}}, "values": {"volume_Å3_per_atom": 14.85, "density_g_per_cm3": 12.41, "formation_energy_eV_per_atom": -1.036, "band_gap_eV": 0.0, "magnetic_order": "none"}, "notes_on_the_results": {"notes": ["Relaxed PtAl: space group P2_13, 8 atoms in the primitive cell, 14.85 Å³ per atom, 12.41 g/cm³", "Neighbours: Pt has 7 Al (3 at 2.62, 3 at 2.63 and 1 at 2.65 Å) and 6 Pt at 3.04 Å. Al has 7 Pt (3 at 2.62, 3 at 2.63 and 1 at 2.65 Å) and 6 Al at 3.04 Å.", "Formation energy: −1.036 eV per atom, from fcc Pt (space group Fm-3m) and fcc Al (space group Fm-3m).", "Magnetism: no moments. No lower state came from starting with parallel spins.", "Band gap (PBE): none, so it is a metal. Its electrons could fill whole bands, but these overlap the next by at least 1.16 eV. The density of states at the Fermi level, averaged over about 0.1 eV, is 0.17 per eV per atom."]}, "run_times": {"this_calculation": ["PBE single point, 5 runs (8 atoms): from 6 s (250 k-points, light settings) to 11 s (686 k-points) on 4 vCPUs (Intel Xeon), summing to 41 s.", "PBE relaxation (8 atoms, 432 k-points, 5 steps): 18 s on 4 vCPUs (Intel Xeon).", "PBE single point with band energies (8 atoms, 432 k-points, bands at 121 k-points): 19 s on 4 vCPUs (Intel Xeon).", "Together these used 5.2 vCPU-minutes."]}}